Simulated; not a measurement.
{"formula": "BaLa2In2S7", "space_group": "Pbam", "property": "relaxed structure and ground state", "method": {"name": "LDA", "program": "dft", "in_general": "The crystal is relaxed with density functional theory in a plane-wave PAW code, using LDA, the local density approximation, with spin. DFT starts from a learned potential's guess (PET-MAD or PET-OMat) where that lies near the starting structure, and from the starting structure too where the guess goes far. A few collinear magnetic orders are tried wherever a moment survives, and the relaxation keeps the starting symmetry unless such an order lowers it. All this is at 0 K, for perfectly ordered crystals, without zero-point energy, spin–orbit coupling, a Hubbard U or long-range dispersion forces.", "caveats": ["Its PAW files were made for PBE, and in tests two programs' LDA formation energies typically differed by 0.01 eV per atom, and by 0.02 in oxides."]}, "values": {"volume_Å3_per_atom": 23.06, "density_g_per_cm3": 5.22, "formation_energy_eV_per_atom": -1.63, "band_gap_eV": 1.03, "least_direct_gap_eV": 1.03, "magnetic_order": "none"}, "structure": {"cell": {"a": 11.367, "b": 12.129, "c": 4.014}, "sites": [["Ba", "2a", 0, 0, 0], ["La", "4g", 0.1209, 0.3558, 0], ["In", "4h", 0.2089, 0.6235, 0.5], ["S", "2d", 0, 0.5, 0.5], ["S", "4g", 0.1383, 0.721, 0], ["S", "4h", 0.0812, 0.1942, 0.5], ["S", "4h", 0.211, 0.9356, 0.5]], "relaxed_in": "LDA", "starting_structure": "a calculated one from the Open Quantum Materials Database", "before_relaxation": {"space_group": "Pbam", "cell": {"a": 11.69, "b": 12.489, "c": 4.09}, "sites": [["Ba", "2a", 0, 0, 0], ["La", "4g", 0.1188, 0.3562, 0], ["In", "4h", 0.2098, 0.622, 0.5], ["S", "2d", 0, 0.5, 0.5], ["S", "4g", 0.1402, 0.7166, 0], ["S", "4h", 0.0841, 0.1959, 0.5], ["S", "4h", 0.2139, 0.9366, 0.5]]}}, "notes_on_the_results": {"notes": ["Relaxed BaLa₂In₂S₇: space group Pbam, 24 atoms in the primitive cell, 23.06 Å³ per atom, 5.22 g/cm³", "Neighbours: Ba has 10 S (4 at 3.22, 4 at 3.23 and 2 at 3.73 Å). La has 8 S at 2.84 to 3.19 Å. In has 5 S at 2.45 to 2.81 Å. S1 has 2 In at 2.81 Å and 4 La at 3.00 Å. S2 has 2 In at 2.46 Å (109° apart), 2 La at 3.09 and 3.19 Å and 1 Ba at 3.73 Å. S3 and S4 have 1 In at 2.45 to 2.53 Å, 2 La at 2.84 to 2.94 Å and 2 Ba at 3.22 to 3.23 Å. The shortest La–In distance is 3.95 Å.", "Formation energy: −1.630 eV per atom, from bcc Ba (space group Im-3m), double hcp La (space group P6_3/mmc), tetragonal In (space group I4/mmm) and orthorhombic S₈ (space group Fddd).", "Magnetism: no moments survive from a start with parallel spins.", "Band gap (LDA): 1.03 eV, direct, at Γ."]}, "run_times": {"this_calculation": ["The learned potential PET-MAD, first guess at the structure, which DFT may not use (24 atoms): 12 s on 4 vCPUs (AMD EPYC).", "LDA single point, 2 runs (24 atoms): 18 s (84 k-points) and 33 s (20 k-points, spin-polarised) on 4 vCPUs.", "LDA relaxation (24 atoms, 20 k-points, 7 steps): 42 s on 4 vCPUs (Intel Xeon).", "LDA single point with band energies (24 atoms, 20 k-points, bands at 42 k-points): 13 s on 16 vCPUs (Intel Xeon).", "LDA single point with band energies (24 atoms, 20 k-points, bands at 4 k-points): 12 s on 4 vCPUs (Intel Xeon).", "Together these used 11 vCPU-minutes."]}}